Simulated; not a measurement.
{"formula": "NbVO4", "space_group": "I4_1md", "property": "band gap and magnetic moments under pressure", "method": {"name": "r²SCAN+U (U = 1 eV on V), from cells of slightly less and more volume with the shape and atoms relaxed, at 0 K", "program": "dft", "known_error": "In our tests of r²SCAN on nine mostly stiff crystals without moments, the gap's dE/d ln V was on average 1.0 eV from the measured one and its dE/dP 7 meV per GPa, though a soft crystal's error per GPa can be many times that, and those tests say nothing of a magnet's slopes."}, "notes": ["The remaining notes are on the crystal's structure and ground state.", "In our tests on oxides, the gap in r²SCAN with a U missed measured ones by 0.5 eV on average, and was about as often too wide as too narrow.", "r²SCAN+U can choose the wrong magnetic order, or give one to a crystal that really has none."], "caution": "The crystal's structure or ground state is in some doubt; see the notes after the results.", "values": {"gap_slope_with_pressure_meV_per_GPa": -11.5, "gap_slope_with_log_volume_eV": 2.56, "least_direct_gap_slope_with_log_volume_eV": 2.44, "log_moment_slope_with_log_volume": 0.13, "hydrostatic_bulk_modulus_GPa": 222}, "structure": {"cell": {"a": 6.623, "c": 6.069}, "sites": [["Nb", "4a", 0, 0, 0], ["V", "4a", 0, 0, 0.4876], ["O", "8b", 0, 0.2984, 0.4789], ["O", "8b", 0, 0.3019, 0.99]], "relaxed_in": "r²SCAN+U (U = 1 eV on V)", "starting_structure": "a guess, made by putting other elements into another crystal's structure, and relaxing or resizing it with learned potentials"}, "ground_state": {"method": "r²SCAN+U", "program": "dft", "energy_above_hull_meV_per_atom": 5, "band_gap_eV": 1.11, "magnetic_order": "ferromagnetic"}, "notes_on_the_results": {"notes": ["With 2% less and more volume (steps of 0.02 in ln V), and the shape and atoms relaxed, in the same magnetic order, the pressure changes by +4.64 and −4.23 GPa, which is a bulk modulus of 222 GPa. Each 1% of volume changes a by 0.35% and c by 0.30%.", "The r²SCAN+U gap changes by −52 meV when squeezed and by +50 meV when stretched, so dE/d ln V is 2.56 eV and dE/dP is −11.5 meV per GPa.", "The least direct gap changes by −49 meV when squeezed and by +48 meV when stretched, so its dE/d ln V is 2.44 eV and its dE/dP is −11.0 meV per GPa.", "The integral of the spin density's size, which is 0.35 μB per atom, changes by −0.25% when squeezed and by +0.26% when stretched, so d ln m/d ln V is 0.13. The net moment doesn't change.", "The remaining notes are on the crystal's structure and ground state.", "The crystal lies 5 meV per atom above another structure of this formula, one from OQMD in space group C2/m."]}, "run_times": {"this_property": ["r²SCAN+U relaxation in a fixed cell, 5 runs (12 atoms, 7×7×7 k-mesh, spin-polarised): from 17 s (1 step) to 73 s (5 steps) on 16 vCPUs, summing to 3.6 min.", "r²SCAN+U single point with band energies, 3 runs (12 atoms, 7×7×7 k-mesh, spin-polarised): from 10 s (bands at 44 k-points) to 28 s (bands at 42 k-points) on 16 vCPUs, summing to 51 s.", "Together these used 71 vCPU-minutes."]}}